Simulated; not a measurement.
{"formula": "BaCu2SnGe", "space_group": "P4/nmm", "property": "optical response and colour of a metal", "method": {"name": "r²SCAN", "program": "dft", "known_error": "In our tests on 21 metals, its reflectance near 633 nm missed the measured one by 4 percentage points in the median, but by 19 to 28 in copper, TiN and AuAl₂, and in an earlier test by 38 in VN."}, "notes": ["The spectrum is that of independent particles, without local fields or spin–orbit coupling. The free electrons' damping isn't calculated, but taken as 0.1 eV. The transitions between bands are smeared by 0.1 eV, and their lifetimes, which would smooth peaks and dips, are left out.", "A reflectance is a flat surface's at normal incidence, and the colour is that of its mirror reflection in daylight. They and ε are means over polarisations. The film is free-standing and has that mean ε, and the sunlight is AM1.5G. The sphere is far smaller than the wavelength, and a value for a range is a mean over photon energy. The dip is the lowest clear local minimum from 390 to 750 nm, and its place is only rough.", "r²SCAN puts the filled d bands of Cu too high, so any transitions from them begin too low, in a true metal by some tenths of an eV.", "The lowest plasmon is taken as the first energy at which ε₁ rises through zero with an ε₂ under 2, or under 5 if that zero is sharp. The strongest peak of energy loss can lie far higher. Over 8 eV ε₁ often grazes zero, so the plasmon can be many eV wide, and another zero could have counted. Its energy hasn't been tested against measurement."], "values": {"unscreened_plasma_energy_of_free_electrons_eV": 5.13, "least_unscreened_plasma_energy_over_polarisations_eV": 4.02, "polarisation_of_plasmon_and_onset": "across c", "lowest_plasmon_eV": 12.3, "interband_onset_eV": null, "reflectance_percent": {"450 nm": 40, "550 nm": 43, "633 nm": 52, "650 nm": 53}, "permittivity_at_633_nm": {"ε1": -4.8, "ε2": 10}, "dip_in_reflectance": {"wavelength_nm": 480, "reflectance_percent": 35}, "interband_ε2": {"0.5 eV": 37, "0.75 eV": 25, "1 eV": 19, "1.25 eV": 17, "1.5 eV": 16, "2 eV": 9.3, "3 eV": 13, "5 eV": 6.4}, "plasmonic_quality_−ε1/ε2_at_633_nm": 0.47, "colour_CIELAB": {"L*": 72, "a*": 7, "b*": 6, "C*": 9}, "sunlight_absorbed_by_an_opaque_piece_percent": 42, "daylight_through_a_10_nm_film_percent": 45, "width_of_hyperbolic_range_eV": 0.0, "absorption_of_a_small_sphere_in_water_um2_per_um3": {"400 to 700 nm": 20, "700 to 1350 nm": 8.1}, "mean_interband_ε2_from_800_to_2500_nm": 21}, "structure": {"origin_choice": 2, "cell": {"a": 4.491, "c": 10.686}, "sites": [["Ba", "2c", 0.25, 0.25, 0.2317], ["Cu", "2a", 0.75, 0.25, 0], ["Cu", "2c", 0.25, 0.25, 0.6468], ["Sn", "2b", 0.75, 0.25, 0.5], ["Ge", "2c", 0.25, 0.25, 0.8873]], "relaxed_in": "r²SCAN", "starting_structure": "a calculated one from the Open Quantum Materials Database"}, "ground_state": {"method": "r²SCAN", "program": "dft", "energy_above_hull_meV_per_atom": 71, "magnetic_order": "none"}, "notes_on_the_results": {"notes": ["The free electrons' plasma energy is 5.13 eV (5.6 across c and 4.0 along c). The plasmon is given for light polarised across c, where the crystal conducts best. That polarisation's ε₁ first rises through zero at 2.48 eV, but with an ε₂ of 7.7 that is too damped to count as a plasmon. The lowest zero that is sharp, or has little loss, is the plasmon at 12.30 eV.", "Up to 8 eV, the mean ε₂ of the transitions between bands has a local peak of 13 at 3.0 eV. For light polarised across c, the ε₂ of the transitions between bands is already over 1 at 0.3 eV, the lowest energy that is looked at, so no onset is given. A clear window, in which it stays under 1 just above the plasmon, is looked for only where the plasmon lies under 5 eV.", "At 633 nm, by axis, ε is −7.9 + 12i across c and 1.4 + 6.8i along c. Depending on the polarisation, it reflects 62% across c and 32% along c, a contrast of 30 points.", "Between 0.5 and 5 eV, a small sphere of it in water absorbs with its most prominent peak at 2.35 eV, where its cross-section for each volume is 25 μm² per μm³ and ε is −2.0 + 7.9i for the polarisation that absorbs most. By 5 eV that cross-section has risen further, to 84. The sphere's plasmon needs ε₁ near −3.5 and a small ε₂.", "From 3.10 eV to 4.45 eV, ε₁ is negative for one polarisation and positive for another, and that is the widest of several such stretches. But to count as hyperbolic it has to be larger in size than ε₂ in both, and no such range is 0.05 eV wide. Within that stretch it comes nearest at 3.88 eV, where ε is −3.5 + 9.6i across c and 3.1 + 10i along c."]}, "run_times": {"this_property": ["r²SCAN single point with independent-particle optics (10 atoms, 294 k-points, 147-point k-mesh for the optics, 150 bands, k·p interpolation between the k-points): 85 s on 4 vCPUs (AMD EPYC)."]}}